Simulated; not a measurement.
{"material": "amorphous Al₅₂Si₃₄Mg₁₄ oxide", "family": "silicate glasses and oxynitrides", "design": {"base": "Al", "second": "Si", "second_percent": 34, "third": "Mg", "third_percent": 14, "fourth": null, "fourth_percent": 0, "nitrogen": 0}, "nominal_atomic_percent": {"Al": 20.0, "Mg": 5.38, "O": 61.54, "Si": 13.08}, "method": "One cell of this glass, which learned potentials quenched from the melt and DFT then relaxed. One cell's values scatter about the glass's. Springs kept the hot anions from pairing. So fast a quench leaves more disorder than a real glass has, and the composition may really crystallise or unmix. VASP then calculated the cells in r²SCAN+rVV10 at one k-point, without spin. A cell counts as relaxed if no force is over 0.15 eV/Å. A learned potential proposes how the ions follow a strain or a field, and directions in which it slides are pinned. That can leave one cell's modulus a fifth too high. The moduli are Voigt's averages, an upper bound. Neighbours are counted within 1.32 times the cation's usual distance to its three nearest anions, and their means are over the cations. The mean bond length averages each kind of bond's median. The formation energy is from the elements' crystals and molecules, whose runs had their own cutoff and k-meshes, with no correction. The electrons' responses are plain r²SCAN's. The spectrum is of independent electrons on a finer mesh, with the empty bands raised by HSE06's shift. Tauc's line is fitted where α is 30,000 to 200,000 per cm, and no gap is given where it ends well below the cells' lowest transitions. The index is at 633 nm, from ε∞ in a finite field, with that spectrum's dispersion.", "check_against_measurements": {"summary": "Against measurements on dense films and bulk glasses of oxides and oxynitrides, this method's mean error, and its root-mean-square error in a change, were: density 1% low and 5% (45 cases); Young's modulus 18% low and 21% (29 cases); index 1% high and 3% (34 cases); dielectric constant κ 3% low and 37% (76 cases); Tauc gap 13% low and 23% (31 cases, and 1 with no value). Over amorphous materials of all sorts, they were 1% high and 2% for 50 bond lengths, and 1% high and 13% for 53 coordination numbers. No formation energy or thermal conductivity was compared.", "properties": {"density": {"bar": "met", "least_change_taken_as_resolved": "12%"}, "Young's modulus": {"bar": "missed, with an error in a change of 21% (23% among films), against a bar of 11% and 64% for predicting no change", "least_change_taken_as_resolved": "26%"}, "refractive index": {"bar": "missed, with an error in a change of 4.1% among films, against a bar of 3.5% and 19% for predicting no change", "least_change_taken_as_resolved": "7%"}, "dielectric constant κ": {"bar": "missed, with an error in a change of 37% (45% among films), against a bar of 15% and 90% for predicting no change", "least_change_taken_as_resolved": "45%"}, "Tauc gap": {"bar": "missed, with an error in a change of 23%, against a bar of 9% and 39% for predicting no change", "least_change_taken_as_resolved": "26%"}, "mean bond length": {"bar": "missed, with an error in a change of 2.7% among films, against a bar of 2% and 22% for predicting no change", "least_change_taken_as_resolved": "4%"}, "mean coordination number": {"bar": "missed, with an error in a change of 13% (15% among films), against a bar of 10% and 69% for predicting no change", "least_change_taken_as_resolved": "17%"}}}, "atoms_in_the_cell": {"Al": 20, "Mg": 5, "O": 61, "Si": 13}, "density_g_per_cm3": 2.945, "youngs_modulus_gpa": 137.393, "mean_coordination": 4.5, "mean_bond_length_angstrom": 1.787, "formation_energy_ev_per_atom": -3.115, "static_dielectric_constant": 7.027, "refractive_index": 1.62, "tauc_gap_ev": 6.077, "bulk_modulus_gpa": 100.25, "shear_modulus_gpa": 54.025, "electronic_dielectric_constant": 2.59, "hse06_gap_between_levels_at_gamma_ev": 5.424, "failures": [], "structure_from_the_learned_potential": {"cubic_cell_side_angstrom": 10.42, "positions_angstrom": {"Al": [[9.638, 7.286, 1.339], [0.729, 7.902, 4.893], [6.021, 4.096, 1.374], [2.94, 3.755, 6.923], [5.131, 9.189, 6.353], [2.669, 5.093, 4.411], [5.156, 5.52, 8.458], [9.921, 2.743, 10.192], [2.214, 8.941, 7.649], [4.785, 8.352, 9.263], [1.749, 2.113, 4.344], [4.412, 1.862, 5.45], [0.439, 3.891, 2.458], [9.547, 2.555, 5.202], [1.983, 6.355, 7.653], [9.977, 10.287, 0.623], [4.137, 6.314, 0.917], [6.954, 0.805, 5.064], [10.128, 7.428, 8.957], [8.382, 1.31, 7.793]], "Mg": [[8.249, 7.603, 5.699], [1.835, 8.612, 0.594], [6.775, 6.594, 2.635], [7.818, 4.174, 7.469], [8.329, 1.803, 1.898]], "O": [[4.14, 8.803, 5.013], [7.127, 5.597, 8.61], [5.849, 2.237, 4.436], [5.282, 3.894, 9.193], [3.635, 1.592, 0.954], [1.634, 2.048, 2.561], [1.332, 0.149, 0.695], [9.053, 1.219, 0.073], [10.012, 8.645, 10.38], [2.025, 4.762, 2.772], [6.74, 6.821, 4.613], [1.448, 0.017, 7.751], [9.454, 8.703, 4.549], [1.969, 2.632, 7.731], [9.927, 6.473, 5.439], [9.425, 4.005, 6.349], [4.509, 2.69, 7.078], [1.608, 7.749, 8.93], [7.026, 2.442, 7.9], [2.496, 6.77, 1.204], [9.231, 6.419, 10.186], [5.44, 6.355, 6.911], [3.437, 9.484, 2.62], [10.364, 5.7, 2.087], [9.568, 3.246, 1.49], [5.492, 0.48, 6.051], [8.105, 10.225, 8.439], [0.621, 1.574, 5.747], [8.205, 2.699, 3.939], [6.813, 8.734, 6.64], [6.533, 4.518, 3.043], [1.846, 6.742, 4.02], [5.192, 7.583, 1.812], [1.537, 9.412, 4.489], [1.268, 2.677, 0.054], [4.022, 8.937, 7.771], [6.3, 2.352, 1.222], [3.813, 9.032, 0.145], [0.329, 3.334, 4.149], [8.856, 7.846, 7.787], [1.738, 7.716, 6.48], [8.839, 3.947, 9.39], [4.54, 6.66, 9.647], [3.053, 3.239, 5.103], [3.32, 5.222, 7.86], [5.653, 10.317, 1.356], [8.263, 7.917, 2.316], [6.687, 4.429, 5.626], [7.305, 10.021, 3.877], [3.183, 0.872, 4.592], [1.627, 4.995, 6.048], [8.374, 1.341, 5.998], [6.49, 8.426, 9.243], [7.191, 5.31, 0.816], [0.659, 7.953, 2.152], [4.475, 4.739, 1.36], [0.252, 5.849, 7.911], [9.99, 1.887, 8.183], [4.341, 5.507, 4.683], [9.276, 10.371, 2.285], [5.264, 1.249, 9.409]], "Si": [[5.709, 5.872, 5.419], [8.079, 5.29, 9.893], [5.182, 1.292, 0.628], [0.938, 1.488, 7.386], [8.614, 9.259, 3.274], [7.553, 8.795, 8.114], [5.486, 2.519, 8.415], [3.062, 9.662, 4.202], [1.433, 6.427, 2.433], [0.018, 5.274, 6.362], [4.604, 9.092, 1.585], [2.001, 1.627, 1.03], [6.842, 3.533, 4.241]]}}, "structure_relaxed_by_dft": {"cubic_cell_side_angstrom": 10.413, "positions_angstrom": {"Al": [[9.626, 7.283, 1.335], [0.723, 7.899, 4.896], [6.009, 4.092, 1.378], [2.952, 3.757, 6.913], [5.126, 9.175, 6.351], [2.663, 5.093, 4.409], [5.153, 5.52, 8.454], [9.919, 2.743, 10.178], [2.212, 8.933, 7.651], [4.781, 8.346, 9.258], [1.749, 2.113, 4.337], [4.409, 1.86, 5.445], [0.431, 3.894, 2.458], [9.538, 2.556, 5.193], [1.984, 6.345, 7.648], [9.965, 10.28, 0.622], [4.127, 6.298, 0.915], [6.943, 0.795, 5.073], [10.127, 7.42, 8.952], [8.383, 1.313, 7.791]], "Mg": [[8.244, 7.589, 5.698], [1.834, 8.609, 0.596], [6.769, 6.591, 2.636], [7.812, 4.179, 7.458], [8.319, 1.804, 1.885]], "O": [[4.136, 8.788, 5.012], [7.117, 5.598, 8.605], [5.852, 2.231, 4.436], [5.28, 3.895, 9.186], [3.639, 1.589, 0.956], [1.635, 2.051, 2.558], [1.328, 0.15, 0.701], [9.047, 1.22, 0.068], [10.004, 8.643, 10.368], [2.019, 4.763, 2.768], [6.74, 6.817, 4.609], [1.445, 0.016, 7.746], [9.447, 8.7, 4.553], [1.98, 2.631, 7.716], [9.917, 6.467, 5.435], [9.419, 3.996, 6.346], [4.515, 2.692, 7.064], [1.609, 7.741, 8.931], [7.03, 2.442, 7.9], [2.497, 6.775, 1.211], [9.226, 6.417, 10.179], [5.439, 6.365, 6.914], [3.437, 9.482, 2.619], [10.348, 5.698, 2.087], [9.566, 3.239, 1.485], [5.479, 0.475, 6.052], [8.116, 10.215, 8.423], [0.62, 1.573, 5.74], [8.207, 2.711, 3.928], [6.813, 8.729, 6.632], [6.513, 4.518, 3.045], [1.836, 6.738, 4.022], [5.182, 7.566, 1.808], [1.528, 9.406, 4.482], [1.273, 2.679, 0.044], [4.016, 8.929, 7.767], [6.298, 2.353, 1.217], [3.808, 9.027, 0.143], [0.333, 3.338, 4.149], [8.854, 7.831, 7.781], [1.723, 7.712, 6.483], [8.843, 3.948, 9.379], [4.539, 6.657, 9.646], [3.053, 3.236, 5.098], [3.328, 5.22, 7.853], [5.658, 10.3, 1.348], [8.253, 7.913, 2.316], [6.682, 4.428, 5.631], [7.291, 10.01, 3.88], [3.181, 0.871, 4.593], [1.632, 4.992, 6.047], [8.366, 1.343, 5.992], [6.487, 8.427, 9.244], [7.186, 5.297, 0.821], [0.653, 7.953, 2.149], [4.459, 4.722, 1.357], [0.255, 5.843, 7.908], [9.989, 1.897, 8.178], [4.333, 5.503, 4.688], [9.27, 10.364, 2.284], [5.261, 1.24, 9.395]], "Si": [[5.703, 5.875, 5.42], [8.074, 5.286, 9.888], [5.184, 1.285, 0.624], [0.941, 1.491, 7.379], [8.605, 9.254, 3.275], [7.552, 8.786, 8.108], [5.486, 2.518, 8.408], [3.058, 9.655, 4.201], [1.427, 6.426, 2.433], [0.02, 5.264, 6.356], [4.601, 9.081, 1.585], [2.003, 1.628, 1.027], [6.838, 3.533, 4.24]]}}, "run_times": ["melt and quench on the learned potential PET-MAD-S 1.6 (with VASP's single points, to correct its pressure), 6 runs (99 to 101 atoms): 5,189 to 6,535 s each on 4 vCPUs (AMD EPYC).", "r²SCAN+rVV10 relaxation in VASP, 6 runs (99 to 101 atoms): 257 to 438 s each on 16 vCPUs (AMD EPYC).", "r²SCAN response to a field in VASP, 4 runs (99 to 101 atoms): 826 to 1,181 s each on 16 vCPUs (AMD EPYC).", "r²SCAN+rVV10 force constants in VASP, 4 runs (99 to 101 atoms): 347 to 643 s each on 16 vCPUs (AMD EPYC, Intel Xeon).", "r²SCAN+rVV10 elastic constants in VASP, 6 runs (99 to 101 atoms): 704 to 1,426 s each on 16 vCPUs (AMD EPYC, Intel Xeon).", "HSE06 levels in VASP, 4 runs (99 to 101 atoms): 85 to 158 s each on 16 vCPUs (AMD EPYC, Intel Xeon).", "r²SCAN optical spectrum in VASP, 4 runs (99 to 101 atoms): 387 to 608 s each on 16 vCPUs (AMD EPYC, Intel Xeon)."]}